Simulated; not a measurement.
{"material": "amorphous Si₆₁Al₁₅Mg₁₃B₁₁ oxynitride with 45% N", "nominal_atomic_percent": {"Al": 6.2, "B": 4.54, "Mg": 5.37, "N": 26.41, "O": 32.28, "Si": 25.2}, "how_its_cells_were_made": "The learned potential PET-MAD-S 1.6 cooled 6 melts of about 101 atoms (starting temperature 4000 to 4300 K) at 110 to 120 K/ps, with its pressure corrected to DFT's, to 45% of their starting temperature, and then to 300 K in a few ps. VASP, in r²SCAN+rVV10 without spin, then relaxed each glass's atoms and volume at 0 K. Springs kept the hot anions from pairing. So fast a quench leaves more disorder than a real glass has, and the composition may really crystallise or unmix.", "caution": "Some of these results are doubtful; see the notes after them.", "cell": "Number 5 of 6. One cell's values scatter about the glass's.", "atoms_in_the_cell": {"Al": 6, "B": 5, "Mg": 5, "N": 27, "O": 33, "Si": 26}, "structure": {"method": "A learned potential's quench, last relaxed in r²SCAN+rVV10 by our DFT code.", "cubic_cell_side_angstrom": 10.67, "positions_angstrom": {"Al": [[1.5, 0.77, 8.98], [2.16, 3.96, 9.49], [5.05, 2.25, 6.19], [10.39, 1.82, 6.7], [1.36, 2.91, 1.9], [3.74, 8.24, 1.2]], "B": [[3.73, 5.88, 10.15], [9.5, 2.05, 9.11], [5.45, 10.57, 3.18], [3.6, 1.92, 10.39], [2.97, 6.33, 3.61]], "Mg": [[0.62, 8.93, 3.65], [10.18, 4.67, 0.57], [6.89, 0.45, 8.06], [8.38, 9.59, 3.03], [7.44, 4.86, 2.02]], "N": [[10.41, 8.84, 1.84], [4.11, 5.45, 3.25], [10.53, 1.43, 8.48], [8.92, 5.63, 8.03], [8.71, 6.27, 1.14], [7.46, 8.8, 1.22], [9.82, 8.39, 10.1], [0.96, 4.68, 8.23], [7.37, 7.21, 9.54], [4.64, 0.69, 2.43], [6.41, 10.04, 3.9], [6.79, 4.33, 9.59], [3.18, 6.65, 0.43], [9.1, 8.33, 7.35], [7.75, 10.46, 6.37], [4.98, 0.4, 6.23], [3.92, 4.88, 9.31], [6.28, 0.56, 0.29], [9.49, 3.48, 9.69], [5.62, 3.22, 2.83], [1.25, 1.85, 5.63], [7.54, 2.75, 1.08], [1.69, 4.24, 0.68], [3.87, 3.18, 5.18], [2.35, 10.67, 7.45], [6.62, 1.96, 5.24], [2.59, 2.21, 9.51]], "O": [[1.05, 10.41, 10.35], [9.15, 0.18, 0.41], [4.58, 2.62, 0.4], [9.47, 8.97, 4.64], [1.9, 1.29, 1.91], [3.99, 8.59, 6.87], [2.66, 9.41, 1.87], [8.7, 0.91, 2.96], [2.38, 3.39, 3.33], [0.16, 6.48, 6.32], [1.86, 9.88, 4.74], [4.93, 10.47, 8.64], [7.66, 9.76, 9.28], [5.31, 6.82, 5.6], [1.53, 4.54, 5.49], [8.21, 3.52, 3.42], [6.73, 6.32, 3.51], [6.04, 5.58, 7.71], [8.11, 6.52, 5.65], [3.62, 0.47, 0.11], [8.05, 1.79, 9.07], [2.91, 7.18, 4.66], [4.76, 8.82, 10.63], [10.46, 10.66, 6.29], [5.21, 2.92, 7.81], [1.87, 6.34, 2.77], [2.85, 6.26, 6.98], [0.5, 6.44, 0.63], [4.66, 7.91, 2.63], [6.06, 6.22, 1.17], [6.47, 4.47, 5.17], [9.58, 3.36, 6.83], [10.22, 3.03, 1.91]], "Si": [[8.78, 2.34, 2.33], [9.28, 6.75, 6.77], [6.65, 6.07, 5.15], [4.99, 10.32, 10.25], [5.35, 6.5, 2.65], [5.37, 4.31, 8.56], [8.56, 8.38, 8.98], [4.11, 3.76, 3.59], [9.14, 9.59, 6.11], [7.65, 10.17, 0.26], [9.92, 7.48, 0.91], [6.5, 0.27, 5.37], [7.82, 3.1, 10.09], [5.76, 1.99, 1.42], [2.18, 3.11, 5.07], [1.89, 5.83, 1.19], [6.79, 3.19, 4.21], [3.8, 7.23, 6.06], [9.95, 4.26, 8.14], [7.36, 5.73, 8.72], [1.41, 5.51, 6.79], [1.49, 0.15, 5.95], [10.42, 9.76, 0.34], [3.97, 10.18, 7.24], [3.09, 0.26, 1.77], [7.33, 7.24, 0.61]]}}, "density": {"method": "The volume that VASP's r²SCAN+rVV10 gave after the learned potential's quench.", "known_error": "It was 4% from the measured density (root mean square) in 45 oxide glasses and dense films.", "g_per_cm3": 2.7}, "thermal_conductivity": {"method": "Calculated by the harmonic theory of Allen and Feldman, in r²SCAN+rVV10 without spin, by our plane-wave PAW DFT code. That relaxed the cell's atoms again at its volume, to 0.003 eV/Å, and found its force constants by perturbation theory, at 500 eV and Γ. They were interpolated to 4×4×4 wavevectors, with the long-ranged forces of the Born charges. A mode's diffusivity sums its couplings to the others by the heat flux, and we gave that sum's delta function a Gaussian's standard deviation of 1.6 meV, which is four spacings of the lower half of the modes. The modes have Bose–Einstein statistics, and the structure is frozen at every temperature. Anharmonicity, the long free paths of sound waves, any electrons' heat and a film's interfaces are left out.", "known_error": "It usually reads low, and it failed its check on films. For about 55 bulk oxide glasses at room temperature, it gave a median 0.8 of the measured value, and 0.65 to 1.1 for eight in ten. About a quarter of those were measured as diffusivities, which we multiplied by our own heat capacities. For 19 oxide and nitride films the median was 0.8 too, but that range was 0.5 to 1.6, and it predicted the changes between one laboratory's films no better than assuming none. In–Zn and In–Ga–Zn oxides read 0.45 to 0.75, and no oxide of Hf or Zr could be checked. Other temperatures are nearly unchecked, and the cold values can be much lower still, as Si₃N₄'s was at 100 K.", "cautions": ["Some of these results are doubtful; see the notes after them."], "at_300_k_w_per_m_k": 1.12, "along_x_y_and_z_at_300_k_w_per_m_k": [1.25, 1.11, 0.99], "by_temperature_w_per_m_k": {"100 K": 0.474, "150 K": 0.718, "200 K": 0.894, "250 K": 1.02, "300 K": 1.12, "400 K": 1.24, "500 K": 1.32, "600 K": 1.37}, "notes_on_the_results": {"cautions": ["In this cell, halving or doubling the Gaussian changes the value at 100 K by 11%."]}}, "dielectric_response": {"method": "Perturbation theory in r²SCAN+rVV10 by our DFT code, on a shifted 2×2×2 mesh, with the ions' part from the harmonic modes at Γ. One soft mode can dominate that part in a cell.", "known_error": "These weren't themselves checked against measurements. In 356 oxide cells both constants were a median 2% above those of a method in VASP, whose static constant erred by about 25% against measured oxides. That one was 1.6 to 1.8 times too high for five of nine films with much La or Zr, and only 0.4 to 0.6 of the four highest measured constants, those of Nb₂O₅, SrTa₂O₆, LaLuO₃ and a bismuth borate.", "electronic_dielectric_constant": 3.05, "static_dielectric_constant": 6.59, "mean_born_charges_e": {"Al": 2.69, "B": 1.89, "Mg": 2.1, "N": -2.15, "O": -1.84, "Si": 3.18}}, "notes_on_the_results": {"caution": ["In this cell, as last relaxed in r²SCAN+rVV10 by our DFT code, boron has only two neighbours within 2 Å at 2 of 5 sites. The learned potential's fast quench often leaves such atoms, which a real glass needn't have. In r²SCAN+rVV10, cells with them typically have a harmonic mode at 1,800 to 2,100 cm⁻¹, which cells without them lack."]}, "run_times": ["r²SCAN+rVV10 relaxation, perturbation theory with a field and Allen–Feldman sums in our DFT code (102 atoms): 413 s on 16 vCPUs (AMD EPYC)."]}